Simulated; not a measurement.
{"formula": "Ti3AuC", "space_group": "Pm-3m", "property": "electric field gradients and quadrupole couplings", "method": {"name": "r²SCAN", "program": "dft", "known_error": "In our tests on 74 crystals, 83 quadrupole couplings of various elements lay typically 10% from the measured ones, and within 25% four times in five, though small ones can be far off."}, "notes": ["The gradients are for atoms at rest. Vzz is the tensor's principal value of largest size. A coupling is the size of eQVzz/h, for the isotope's tabulated quadrupole moment Q (Stone, IAEA, INDC(NDS)-0833, 2021).", "Spin–orbit coupling is left out, which can move the gradients at and beside Au. In our tests it moved some heavy elements' by next to nothing, and Bi's in Bi₂Se₃ by over half."], "structure": {"cell": {"a": 4.163}, "sites": [["Ti", "3c", 0, 0.5, 0.5], ["Au", "1a", 0, 0, 0], ["C", "1b", 0.5, 0.5, 0.5]], "relaxed_in": "r²SCAN", "starting_structure": "a calculated one from the Alexandria database"}, "values": {"sites": {"Ti": {"Vzz_1e21_V_per_m2": -11.9, "asymmetry": 0.0, "Vzz_axis": "along ⟨100⟩ (towards a neighbouring C)", "isotope": "49Ti", "quadrupole_coupling_size_MHz": 71.2, "highest_NQR_line_MHz": 15.3}, "Au": {"Vzz_1e21_V_per_m2": 0.0}, "C": {"Vzz_1e21_V_per_m2": 0.0}}}, "ground_state": {"method": "r²SCAN", "program": "dft", "energy_above_hull_meV_per_atom": 0, "magnetic_order": "none"}, "notes_on_the_results": {"notes": ["Among the atoms of Ti, Vzz lies along 3 different directions."]}, "run_times": {"this_property": ["r²SCAN single point with electric field gradients, 2 runs (5 atoms): 7 s (2,916 k-points) and 11 s (5,488 k-points) on 4 vCPUs (AMD EPYC)."]}}